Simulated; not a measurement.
{"material": "amorphous SiO₂/largely crystalline HfO₂ with an oxide layer of 75% Na and 25% Mo", "family": "dipole layers between amorphous silica and largely crystalline hafnia", "design": {"dopant": "Na", "codopant": "Mo", "share": 25}, "added_cations_1e14_per_cm2": {"Mo": 1.81, "Na": 5.44}, "method": "Learned potentials made this structure. NEP89 quenched the two films, and PET-MAD relaxed them, and then, with every mass set to 25 u, melted the middle of the stack at 5000 K, held it at 3200 K for 4.5 ps, cooled it to 1400 K in 9 ps and then to 100 K, and relaxed it. r²SCAN at 500 eV (PAW, Γ point, dipole correction) then relaxed it for up to 12 steps, towards 0.12 eV/Å. Atoms tagged 0 stayed where the potentials put them, and those tagged 2 moved as one body. The undoped stacks' and crystalline oxides' values were calculated beforehand in the DFT code, with the same PAW files. A threshold shift is the vacuum step of a blank, which is the same stack with a layer of HfO₂, less this stack's.", "check_against_measurements": "This method missed its check: for six elements, differences between mean shifts were 0.32 V off, where 0.25 was allowed and predicting no change gives 0.44. That supports a large change's direction, and not its size. The other quantities are unchecked. No measured shift was compared for Mo. No measured shift was compared for Na.", "limits": "There is no silicon channel, gate metal or fixed charge, and the layer was put at the interface by hand. The potentials have no explicit long-range electrostatics. PET-MAD's energies favour large dipoles more than r²SCAN's do, so it probably exaggerates differences between layers. The slab's free faces can set its gap. The melt's height is fixed by an assumed volume for each oxide, which the added thickness mostly repeats.", "note": "This is one small glass. Its step scatters from glass to glass by 0.6 to 1.2 V, depending on the layer, so only the mean of many is a prediction. A state's shares are as the DFT code divides it among the atoms, and another division would give other shares.", "zero_of_the_shifts": "The blank only adds HfO₂ to HfO₂, which should shift nothing, yet its vacuum step lies 0.26 ± 0.05 V from that of the stack with no layer, for an unknown cause. So the zero of these shifts is unsure by about that much, and those from the blank were mostly more negative than the measured ones.", "threshold_shift_of_all_cells_V": {"mean": -1.388, "standard_error": 0.07, "cells": 127, "mean_from_the_stack_with_no_layer": -1.122}, "r2SCAN": {"vacuum_step_hafnia_less_silica_eV": -0.702, "slab_gap_eV": 2.044, "highest_filled_state_shares": {"Si": 0.06, "O": 0.94, "Hf": 0.0, "Na": 0.0, "Mo": 0.0}, "lowest_empty_state_shares": {"Si": 0.02, "O": 0.37, "Hf": 0.02, "Na": 0.0, "Mo": 0.59}, "threshold_shift_V": -1.44, "largest_force_left_eV_per_angstrom": 0.084, "dopants": {"Mo": {"effective_coordination_number": 4.01, "oxygen_bond_angstrom": 1.784, "share_of_its_oxygens_on_Si": 0.33, "share_of_its_oxygens_on_Hf": 0.22}, "Na": {"effective_coordination_number": 4.53, "oxygen_bond_angstrom": 2.392, "share_of_its_oxygens_on_Si": 0.5, "share_of_its_oxygens_on_Hf": 0.54}}, "Si_O_Si_bridges": 42, "oxygens_on_one_Si": 12, "O_O_bonds": 0}, "structure_from_the_learned_potentials": {"cell_angstrom": [10.5, 10.5, 29.0], "elements": "Si Si O O O Si O Si Si O O Si O O Si O O O O O O Si O O Si Si Si Si O O O Si O O O O Si O Si O O O O O Si O O O Si O O Si O Si O O Si O O O Si O Si O O O O O Si O Si O Hf O Hf O O O O O O O O O Hf Hf Hf Hf O O O O O O O Hf Hf Hf O O O O O Hf Hf O O O O Hf O Hf O O O Hf O Hf Hf O Hf O O Hf O O O O Hf Hf Hf O Hf O O O O O Hf O Hf O O O O O Na O O O Na Mo Na O Na Na O Mo O O Na", "tags": "11010011101110000100101101000010011000100000001101111100010111110011101111111111112121212122211211222122222122221212212212121221212111212111122211111111111111111", "positions_angstrom": [[0.224, 2.01, 16.124], [6.109, 6.679, 10.366], [6.332, 1.3, 5.397], [4.418, 3.379, 13.843], [5.314, 8.679, 8.605], [4.929, 1.329, 6.251], [5.279, 1.908, 11.283], [7.847, 4.249, 10.749], [0.052, 9.685, 15.514], [9.841, 3.925, 7.124], [6.558, 5.23, 11.076], [0.103, 8.386, 12.566], [0.856, 4.038, 11.702], [1.359, 10.039, 5.644], [8.41, 9.022, 7.591], [3.289, 8.158, 5.824], [5.456, 6.79, 6.62], [9.058, 5.09, 11.403], [3.045, 9.826, 7.837], [9.927, 9.384, 7.162], [4.451, 6.4, 10.38], [8.284, 3.799, 7.586], [2.858, 2.705, 10.539], [10.496, 8.807, 14.124], [10.483, 0.13, 6.289], [10.371, 5.192, 12.333], [7.74, 1.018, 6.172], [6.879, 6.454, 7.315], [4.402, 2.863, 6.331], [0.426, 1.409, 7.159], [1.54, 9.111, 12.103], [3.821, 6.833, 6.603], [3.861, 0.31, 5.561], [9.732, 3.294, 15.918], [9.26, 6.414, 15.819], [8.003, 7.577, 6.986], [0.567, 2.962, 7.55], [3.082, 6.84, 8.082], [2.745, 9.866, 13.008], [7.867, 2.301, 7.158], [8.279, 9.181, 9.183], [9.19, 0.723, 5.418], [6.716, 6.516, 8.934], [3.444, 5.372, 5.977], [4.472, 10.071, 8.61], [1.948, 3.514, 6.976], [1.3, 9.708, 16.608], [3.816, 0.176, 9.993], [2.856, 9.693, 6.207], [10.206, 0.78, 15.209], [7.689, 2.798, 11.441], [3.438, 5.779, 9.243], [6.808, 7.963, 11.103], [6.748, 1.568, 11.942], [8.104, 3.951, 9.178], [0.556, 2.949, 9.169], [3.469, 4.04, 6.926], [3.042, 0.783, 12.296], [7.447, 10.14, 6.953], [7.319, 0.125, 11.356], [5.435, 2.438, 14.596], [6.62, 1.739, 13.561], [1.555, 3.666, 10.292], [6.964, 9.003, 13.866], [3.98, 4.497, 8.432], [5.157, 0.792, 7.785], [2.088, 5.188, 9.913], [0.325, 6.778, 12.315], [3.761, 1.423, 11.018], [7.414, 4.981, 6.89], [7.915, 9.176, 10.8], [9.343, 8.879, 11.623], [7.317, 6.008, 19.491], [2.07, 5.055, 19.525], [7.289, 0.773, 19.44], [6.014, 3.229, 15.906], [0.299, 7.614, 18.06], [7.403, 4.635, 17.849], [7.21, 7.334, 17.9], [7.185, 9.863, 17.927], [3.995, 1.986, 17.725], [8.991, 7.454, 19.926], [2.098, 9.196, 23.594], [5.644, 4.858, 19.693], [2.096, 2.512, 22.069], [3.809, 0.918, 19.433], [5.596, 7.761, 22.074], [8.858, 8.584, 18.16], [3.846, 6.357, 21.588], [5.457, 10.163, 19.661], [9.098, 9.192, 23.599], [7.346, 8.879, 21.782], [2.096, 1.136, 23.541], [4.168, 4.758, 17.677], [7.458, 2.08, 17.961], [3.848, 10.346, 23.166], [3.876, 5.919, 19.393], [9.013, 3.467, 18.254], [2.097, 6.386, 23.544], [0.347, 8.879, 21.778], [0.349, 6.358, 21.587], [9.25, 9.219, 16.318], [0.346, 3.629, 21.776], [5.596, 2.512, 22.069], [7.348, 10.345, 23.167], [2.094, 3.944, 23.595], [7.345, 6.359, 21.588], [10.497, 1.844, 17.753], [3.845, 1.108, 21.585], [7.347, 5.096, 23.167], [0.349, 1.107, 21.583], [9.097, 2.512, 22.068], [10.173, 4.763, 13.865], [5.598, 3.94, 23.598], [5.604, 7.452, 19.895], [3.846, 5.096, 23.169], [7.348, 1.108, 21.584], [5.509, 8.68, 18.23], [0.347, 5.095, 23.166], [9.097, 6.382, 23.541], [0.375, 0.961, 19.568], [3.847, 3.63, 21.78], [2.085, 2.153, 19.921], [9.097, 7.762, 22.073], [2.05, 7.533, 19.972], [3.85, 8.882, 21.777], [9.097, 1.132, 23.537], [1.931, 10.182, 19.434], [2.098, 7.762, 22.071], [2.109, 8.587, 18.227], [0.348, 10.346, 23.165], [9.137, 4.918, 19.696], [3.164, 0.679, 16.141], [9.244, 10.194, 19.374], [5.596, 9.19, 23.603], [3.772, 7.434, 18.0], [9.097, 3.942, 23.596], [3.75, 9.968, 17.724], [5.626, 3.424, 17.998], [9.14, 2.247, 19.943], [0.381, 6.096, 19.479], [5.598, 1.13, 23.536], [7.347, 3.63, 21.779], [5.594, 6.381, 23.544], [1.814, 2.221, 15.976], [1.542, 5.863, 15.571], [4.626, 4.578, 12.12], [0.096, 4.807, 17.629], [4.079, 8.897, 13.064], [2.377, 10.21, 14.506], [1.974, 8.991, 9.686], [5.449, 8.33, 14.268], [7.01, 5.765, 15.917], [4.807, 1.011, 15.166], [2.219, 3.517, 17.962], [3.82, 4.951, 15.402], [5.273, 8.656, 15.997], [10.457, 5.204, 15.722], [5.534, 6.581, 14.182], [5.572, 2.188, 19.824], [7.537, 0.376, 15.744]]}, "structure_after_r2SCAN": {"cell_angstrom": [10.5, 10.5, 29.0], "elements": "Si Si O O O Si O Si Si O O Si O O Si O O O O O O Si O O Si Si Si Si O O O Si O O O O Si O Si O O O O O Si O O O Si O O Si O Si O O Si O O O Si O Si O O O O O Si O Si O Hf O Hf O O O O O O O O O Hf Hf Hf Hf O O O O O O O Hf Hf Hf O O O O O Hf Hf O O O O Hf O Hf O O O Hf O Hf Hf O Hf O O Hf O O O O Hf Hf Hf O Hf O O O O O Hf O Hf O O O O O Na O O O Na Mo Na O Na Na O Mo O O Na", "tags": "11010011101110000100101101000010011000100000001101111100010111110011101111111111112121212122211211222122222122221212212212121221212111212111122211111111111111111", "positions_angstrom": [[-0.308, 1.52, 15.917], [6.041, 6.597, 10.346], [6.332, 1.3, 5.397], [3.99, 2.941, 13.574], [5.314, 8.679, 8.605], [4.929, 1.329, 6.251], [5.17, 1.761, 11.24], [7.728, 4.13, 10.735], [-0.502, 9.211, 15.367], [9.841, 3.925, 7.124], [6.444, 5.116, 11.014], [-0.07, 8.118, 12.433], [0.792, 3.899, 11.695], [1.359, 10.039, 5.644], [8.41, 9.022, 7.591], [3.289, 8.158, 5.824], [5.456, 6.79, 6.62], [8.939, 4.962, 11.365], [3.045, 9.826, 7.837], [9.927, 9.384, 7.162], [4.394, 6.375, 10.372], [8.284, 3.799, 7.586], [2.804, 2.622, 10.542], [10.182, 8.374, 13.993], [10.483, 0.13, 6.289], [10.243, 4.993, 12.284], [7.74, 1.018, 6.172], [6.879, 6.454, 7.315], [4.402, 2.863, 6.331], [0.426, 1.409, 7.159], [1.301, 8.91, 11.917], [3.821, 6.833, 6.603], [3.861, 0.31, 5.561], [9.258, 2.818, 15.608], [8.597, 5.86, 15.75], [8.003, 7.577, 6.986], [0.567, 2.962, 7.55], [3.082, 6.84, 8.082], [2.509, 9.612, 12.824], [7.867, 2.301, 7.158], [8.279, 9.181, 9.183], [9.19, 0.723, 5.418], [6.716, 6.516, 8.934], [3.444, 5.372, 5.977], [4.472, 10.071, 8.61], [1.948, 3.514, 6.976], [0.756, 9.223, 16.415], [3.739, 0.107, 9.973], [2.856, 9.693, 6.207], [9.66, 0.289, 15.013], [7.531, 2.691, 11.453], [3.393, 5.758, 9.244], [6.694, 7.889, 11.09], [6.605, 1.426, 11.927], [8.104, 3.951, 9.178], [0.556, 2.949, 9.169], [3.469, 4.04, 6.926], [2.825, 0.578, 12.222], [7.447, 10.14, 6.953], [7.246, 0.017, 11.353], [4.968, 2.04, 14.437], [6.326, 1.495, 13.537], [1.541, 3.613, 10.302], [6.58, 8.814, 13.889], [3.98, 4.497, 8.432], [5.157, 0.792, 7.785], [2.063, 5.136, 9.924], [0.26, 6.538, 12.219], [3.637, 1.314, 11.041], [7.414, 4.981, 6.89], [7.802, 9.078, 10.76], [9.187, 8.651, 11.539], [6.642, 5.399, 19.285], [1.379, 4.426, 19.377], [6.637, 0.139, 19.214], [5.378, 2.869, 15.775], [-0.357, 7.031, 17.857], [6.756, 4.036, 17.696], [6.528, 6.717, 17.665], [6.524, 9.247, 17.695], [3.388, 1.39, 17.572], [8.302, 6.819, 19.685], [1.409, 8.505, 23.382], [4.96, 4.233, 19.501], [1.407, 1.821, 21.857], [3.164, 0.258, 19.248], [4.906, 7.07, 21.862], [8.197, 7.95, 17.897], [3.157, 5.666, 21.376], [4.815, 9.513, 19.468], [8.408, 8.501, 23.387], [6.656, 8.188, 21.57], [1.406, 0.445, 23.329], [3.436, 4.117, 17.526], [6.789, 1.471, 17.744], [3.159, 9.656, 22.954], [3.173, 5.312, 19.191], [8.344, 2.863, 18.113], [1.407, 5.695, 23.332], [-0.343, 8.188, 21.567], [-0.34, 5.668, 21.376], [8.685, 8.701, 16.114], [-0.343, 2.938, 21.564], [4.907, 1.822, 21.857], [6.658, 9.654, 22.955], [1.405, 3.253, 23.383], [6.655, 5.668, 21.376], [9.871, 1.314, 17.533], [3.156, 0.417, 21.373], [6.658, 4.405, 22.956], [-0.34, 0.416, 21.371], [8.407, 1.821, 21.856], [9.905, 4.498, 13.762], [4.908, 3.25, 23.386], [4.928, 6.807, 19.683], [3.157, 4.405, 22.958], [6.658, 0.417, 21.372], [4.859, 8.049, 18.02], [-0.342, 4.404, 22.955], [8.408, 5.692, 23.33], [-0.282, 0.314, 19.344], [3.158, 2.939, 21.569], [1.416, 1.488, 19.715], [8.407, 7.071, 21.861], [1.402, 6.893, 19.737], [3.16, 8.191, 21.566], [8.407, 0.441, 23.325], [1.273, 9.538, 19.204], [1.408, 7.071, 21.86], [1.464, 7.964, 17.98], [-0.342, 9.656, 22.953], [8.46, 4.273, 19.558], [2.69, 0.163, 15.979], [8.6, 9.555, 19.105], [4.907, 8.499, 23.391], [3.125, 6.819, 17.77], [8.408, 3.251, 23.384], [3.148, 9.364, 17.522], [4.957, 2.855, 17.868], [8.455, 1.574, 19.73], [-0.29, 5.481, 19.28], [4.908, 0.439, 23.324], [6.658, 2.939, 21.567], [4.904, 5.69, 23.332], [1.294, 1.699, 15.807], [0.955, 5.458, 15.706], [4.602, 4.538, 12.258], [-0.575, 4.195, 17.521], [3.832, 8.635, 12.794], [2.038, 9.754, 14.318], [1.822, 9.037, 9.577], [5.103, 7.978, 14.04], [6.348, 5.114, 15.694], [4.349, 0.605, 14.993], [1.542, 2.865, 17.874], [2.929, 4.087, 15.296], [4.663, 8.089, 15.745], [9.889, 4.739, 15.651], [5.344, 6.27, 13.732], [4.917, 1.541, 19.644], [6.985, -0.062, 15.625]]}, "run_times": ["melt and quench of 2 cells with the learned potential PET-MAD, 64 runs (161 atoms): 1,928 to 7,036 s each on 4 vCPUs (AMD EPYC, Intel Xeon).", "r²SCAN relaxation, 127 runs (161 atoms): 103 to 718 s each on 16 vCPUs (AMD EPYC, Intel Xeon).", "HSE06 single point, 4 runs (161 atoms): 745 to 790 s each on 16 vCPUs (AMD EPYC, Intel Xeon)."]}